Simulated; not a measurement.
{"material": "amorphous Si₇₉N₁₁B₁₀ at 2.330 g/cm³", "nominal_atomic_percent": {"B": 10.0, "N": 11.0, "Si": 79.0}, "how_its_cells_were_made": "Learned potentials (NEPs) cooled 6 melts of about 100 atoms (starting temperature 2800 to 3500 K) at 6.4 to 490 K/ps, at the stated density. Of several coolings of each, the amorphous one of lowest energy was annealed by the learned potential PET-MAD. The amorphous ones were 6 from NEP89. VASP, in r²SCAN+rVV10 without spin, then relaxed each glass's atoms at 0 K. Springs hindered gas molecules from forming while it was hot. The density is an input. So fast a quench leaves far more dangling bonds than a real film has, and the composition may really crystallise or unmix.", "cell": "Number 3 of 6. One cell's values scatter about the glass's.", "atoms_in_the_cell": {"B": 10, "N": 10, "Si": 77}, "structure": {"method": "A learned potential's quench, last relaxed in r²SCAN+rVV10 by our DFT code.", "cubic_cell_side_angstrom": 11.977, "positions_angstrom": {"B": [[11.62, 2.9, 6.92], [8.8, 4.14, 9.5], [11.62, 8.38, 5.32], [6.18, 10.12, 3.39], [3.27, 6.1, 1.14], [4.04, 6.73, 2.64], [2.76, 9.65, 1.53], [6.97, 4.44, 7.57], [3.51, 2.98, 0.69], [2.66, 4.52, 0.64]], "N": [[0.31, 2.58, 8.17], [11.35, 0.57, 9.74], [8.01, 3.8, 8.29], [10.2, 2.81, 6.66], [9.85, 3.05, 9.49], [6.21, 3.92, 6.48], [0.24, 2.84, 11.18], [5.85, 9.36, 2.25], [9.14, 7.77, 9.27], [8.47, 5.26, 10.4]], "Si": [[10.78, 6.99, 6.44], [9.2, 3.23, 1.05], [0.99, 4.46, 11.32], [11.47, 5.89, 3.16], [6.14, 1.11, 2.18], [10.04, 9.91, 11.54], [7.05, 2.96, 5.25], [0.85, 8.09, 3.78], [6.86, 8.95, 0.89], [0.68, 5.81, 7.19], [2.97, 3.32, 6.1], [5.45, 8.87, 6.67], [6.72, 6.4, 7.75], [10.14, 2.49, 3.12], [5.94, 7.77, 11.14], [0.48, 9.12, 8.97], [2.51, 6.37, 3.87], [10.17, 8.9, 1.67], [8.24, 0.3, 7.62], [0.8, 4.01, 5.69], [5.53, 1.58, 10.3], [4.67, 0.16, 5.71], [3.35, 1.62, 4.53], [9.42, 0.36, 2.55], [5.08, 10.3, 8.5], [6.81, 11.72, 9.38], [4.65, 9.95, 4.76], [2.37, 7.11, 6.17], [11.8, 11.38, 8.5], [10.71, 10.06, 5.17], [9.11, 2.47, 7.98], [5.31, 3.53, 11.75], [1.72, 4.99, 9.14], [5.55, 0.09, 0.24], [4.63, 5.83, 11.54], [9.21, 5.41, 0.07], [9.41, 3.41, 5.17], [3.63, 10.84, 0.2], [2.85, 1.16, 11.77], [0.45, 2.09, 2.8], [1.38, 11.42, 6.68], [4.25, 9.37, 10.41], [4.37, 6.8, 7.44], [6.95, 0.68, 5.69], [11.05, 0.05, 11.4], [6.96, 3.16, 1.4], [7.52, 7.95, 6.18], [4.18, 8.77, 2.69], [11.96, 7.47, 1.46], [5.94, 3.78, 3.34], [5.45, 5.94, 3.88], [7.81, 10.92, 11.46], [9.89, 10.65, 7.29], [7.7, 6.81, 4.06], [2.1, 2.93, 8.27], [1.44, 0.32, 4.31], [10.65, 8.08, 10.15], [2.24, 8.23, 10.29], [3.49, 11.8, 7.7], [10.97, 10.67, 2.94], [9.08, 0.91, 0.29], [3.32, 1.35, 9.47], [1.41, 10.3, 2.89], [4.21, 2.42, 2.54], [11.42, 2.33, 9.69], [9.31, 8.37, 7.62], [1.07, 9.07, 6.64], [7.42, 11.7, 3.6], [11.33, 6.21, 11.55], [7.76, 6.82, 9.79], [8.38, 7.37, 1.75], [2.2, 7.86, 0.66], [4.81, 4.89, 5.95], [9.69, 5.7, 4.75], [0.64, 1.52, 0.39], [1.18, 4.36, 3.42], [3.45, 6.37, 9.55]]}}, "density": {"method": "It's an input.", "g_per_cm3": 2.33}, "pressure": {"method": "The static pressure at that density, in r²SCAN+rVV10 by our DFT code.", "known_error": "It was within 1.5 GPa of VASP's in 19 films. It depends on the quench, and isn't a prediction of a deposited film's stress.", "gpa": -1.0}, "thermal_conductivity": {"method": "Calculated by the harmonic theory of Allen and Feldman, in r²SCAN+rVV10 without spin, by our plane-wave PAW DFT code. That relaxed the cell's atoms again at its volume, to 0.003 eV/Å, and found its force constants by perturbation theory, at 500 eV and the k-point (¼, ¼, ¼). They were interpolated to 4×4×4 wavevectors. The long-ranged forces of the Born charges are left out in this cell, where the filled and empty levels at that k-point, which may be a defect's, lie within 0.5 eV, and the levels there are smeared by 0.05 eV. A mode's diffusivity sums its couplings to the others by the heat flux, and we gave that sum's delta function a Gaussian's standard deviation of 1.2 meV, which is four spacings of the lower half of the modes. The modes have Bose–Einstein statistics, and the structure is frozen at every temperature. Anharmonicity, the long free paths of sound waves, any electrons' heat and a film's interfaces are left out.", "known_error": "It failed its check, and can read far too low. For 17 films of silicon nitride, silicon and carbon at room temperature, it gave a median 0.7 of the measured value, and 0.4 to 1.0 for eight in ten. It told them apart no better than one constant does. Hydrogenated silicon came out at a third of the measured value, and a bulk diamond-like carbon at under a tenth. Three carbon films read 0.8 to 1.5 at room temperature, and 0.4 to 0.9 at 100 K.", "cautions": ["Some of these results are doubtful; see the notes after them."], "at_300_k_w_per_m_k": 0.768, "along_x_y_and_z_at_300_k_w_per_m_k": [0.725, 0.763, 0.815], "by_temperature_w_per_m_k": {"100 K": 0.445, "150 K": 0.596, "200 K": 0.683, "250 K": 0.735, "300 K": 0.768, "400 K": 0.804, "500 K": 0.822, "600 K": 0.832}, "notes_on_the_results": {"cautions": ["In this cell, halving or doubling the Gaussian changes the value at 100 K by 17%."]}}, "run_times": ["r²SCAN+rVV10 relaxation, perturbation theory and Allen–Feldman sums in our DFT code (97 atoms): 593 s on 16 vCPUs (AMD EPYC)."]}